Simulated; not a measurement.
{"formula": "Ir5Sn7", "space_group": "I4mm", "property": "surface energy and work function", "of": {"face": "(2 1 1)", "terminations": ["half a plane of Sn, with Sn at 0.46 Å and IrSn at 0.88 Å beneath it as cut", "half a plane of Sn, with IrSn2 at 0.78 Å beneath it as cut"]}, "method": {"name": "r²SCAN on a slab", "program": "dft", "known_error": "In our r²SCAN tests, work functions were 0.2 eV too low on average and up to 0.7 (37 faces of 16 crystals), and five elements' mean surface energies within 21% of measurement; compounds' are untested."}, "notes": ["The surface stress is rough: in our test on one face of a metal, it went from 0.8 to 1.9 N/m with the mesh and the thickness.", "The cut leaves half of one plane on each side, and a face that ends in a whole plane can have very different values.", "The slab's two sides differ, so its energy and stress are their means, and any pair of numbers is in the order of the terminations.", "The slab is bare and stoichiometric. A learned potential (PET-OMat) chose its cut and starting positions, from which r²SCAN relaxed it, with its middle held. A reconstruction may have been missed, and no other thickness was tried.", "The values leave out spin–orbit coupling."], "structure": {"cell": {"a": 8.577, "c": 6.503}, "sites": [["Ir", "2a", 0, 0, 0], ["Ir", "8d", 0.2448, 0, 0.3243], ["Sn", "2a", 0, 0, 0.5998], ["Sn", "4b", 0, 0.5, 0.085], ["Sn", "8c", 0.2149, 0.2149, 0.9937]], "relaxed_in": "r²SCAN", "starting_structure": "a calculated one from the Materials Project", "slab": {"atoms": 96, "thickness_A": 13.2, "surface_cell": {"a": 10.76, "b": 13.76, "gamma": 102.2}}}, "values": {"mean_surface_energy_J_per_m2": 1.18, "work_function_eV": [4.55, 4.55], "mean_tensile_surface_stress_averaged_over_directions_N_per_m": 1.6, "outer_atoms_move_out_from_slab_middle_A": [{"Sn": -0.09}, {"Sn": 0.06}]}, "ground_state": {"method": "r²SCAN", "program": "dft", "energy_above_hull_meV_per_atom": 3, "magnetic_order": "none"}, "notes_on_the_results": {"notes": ["The cut breaks 15.9 Ir–Sn (2.61 to 2.84 Å), 9.7 Sn–Sn (3.12 to 3.36 Å) and 5.5 Ir–Ir (2.97 to 2.98 Å) bonds per nm², for the two new faces together.", "Another cut of this face gives 1.16 J/m², as the mean of its two sides."]}, "run_times": {"this_property": ["The learned potential PET-OMat, first guess at the structure, which DFT may not use (12 atoms): 7 s on 4 vCPUs (Intel Xeon).", "The learned potential PET-OMat, screening and relaxations of candidate slabs, 3 runs (at most 112 atoms): from 40 s (1 face) to 2.8 min (12 faces) on 16 vCPUs, summing to 4.4 min.", "r²SCAN relaxation in a fixed cell, 6 runs (cell with vacuum): from 3.7 min (24 atoms, 36 k-points, 5 steps) to 78 min (96 atoms, 12 k-points, 9 steps) on 16 vCPUs (AMD EPYC), summing to 3.0 h.", "r²SCAN single point, 11 runs: from 26 s (12 atoms, 891 k-points) to 12 min (24 atoms, 480 k-points) on 16 vCPUs, summing to 36 min.", "r²SCAN single point (96 atoms, 24 k-points, cell with vacuum): 13 min on 32 vCPUs (AMD EPYC).", "Together these used 65 vCPU-hours.", "These runs were for 6 cuts of its faces together."]}}